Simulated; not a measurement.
{"formula": "La6Ir2PtN", "space_group": "P2_1/c", "property": "Mössbauer parameters", "of": {"nucleus": "193Ir"}, "method": {"name": "r²SCAN", "program": "dft", "known_error": "These runs use's own PAW data, which differ from the ground state's."}, "notes": ["Spin–orbit coupling is left out, which can move the gradients at and beside Ir and Pt. In our tests it moved some heavy elements' by next to nothing, and Bi's in Bi₂Se₃ by over half."], "structure": {"cell": {"a": 6.931, "b": 7.427, "c": 12.335, "beta": 122.12}, "sites": [["La", "4e", 0.1256, 0.0627, 0.2665], ["La", "4e", 0.2773, 0.6638, 0.0787], ["La", "4e", 0.4071, 0.1892, 0.0659], ["Ir", "4e", 0.3025, 0.0986, 0.7638], ["Pt", "2a", 0, 0, 0], ["N", "2d", 0.5, 0, 0.5]], "relaxed_in": "r²SCAN", "starting_structure": "a calculated one from the Alexandria database"}, "values": {"sites": {"Ir": {"isomer_shift_mm_per_s": 2.72, "quadrupole_splitting_mm_per_s": 3.87, "Vzz_1e21_V_per_m2": 24.7, "asymmetry": 0.31, "Vzz_axis": "towards a neighbouring La"}}}, "ground_state": {"method": "r²SCAN", "program": "dft", "energy_above_hull_meV_per_atom": 66, "magnetic_order": "none"}, "notes_on_the_results": {"notes": ["The parameters are for atoms at rest. Velocities are for the γ ray of 73 keV. The splitting has the sign of eQVzz, for the ground level's tabulated quadrupole moment Q of +751 mb (Stone, IAEA, INDC(NDS)-0833, 2021).", "By Löwdin's projections in the DFT code, Ir's d orbitals hold 8.10 electrons, and dxy + dx²−y² − (dxz + dyz)/2 − dz² is +0.06, with z along the axis of Vzz. These counts move charge from anions to cations, so they compare only between sites with like neighbours, and to about 0.03 electron. A positive imbalance makes Vzz more positive, but uneven p orbitals, which aren't counted, often outweigh it.", "The isomer shift is against Ir metal, from the density at the nucleus by a straight line that is fitted to the measured shifts of 7 sites. So few sites make the known error itself unsure, and five of them are complex ions, which we calculated in salts of our own choice."]}, "run_times": {"this_property": ["r²SCAN single point with electric field gradients (20 atoms, 360 k-points): 53 s on 16 vCPUs (Intel Xeon).", "r²SCAN single point with electric field gradients on a coarser k-mesh as a check (20 atoms, 168 k-points): 3.5 min on 4 vCPUs (Intel Xeon).", "r²SCAN single point (20 atoms, 168 k-points): 90 s on 16 vCPUs (Intel Xeon).", "Together these used 52 vCPU-minutes."]}}